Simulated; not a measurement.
{"formula": "HfGeCl6", "space_group": "P-31c", "property": "electric field gradients and quadrupole couplings", "method": {"name": "r²SCAN+rVV10", "program": "dft", "known_error": "In our tests on 74 crystals, 83 quadrupole couplings of various elements lay typically 10% from the measured ones, and within 25% four times in five, though small ones can be far off."}, "notes": ["The gradients are for atoms at rest. Vzz is the tensor's principal value of largest size. A coupling is the size of eQVzz/h, for the isotope's tabulated quadrupole moment Q (Stone, IAEA, INDC(NDS)-0833, 2021).", "Spin–orbit coupling is left out, which can move the gradients at and beside Hf. In our tests it moved some heavy elements' by next to nothing, and Bi's in Bi₂Se₃ by over half.", "The remaining notes are on the crystal's structure and ground state.", "The gap of a halide in r²SCAN+rVV10 is typically 25 to 35% too narrow, by our tests."], "values": {"sites": {"Hf": {"Vzz_1e21_V_per_m2": 1.53, "asymmetry": 0.0, "isotope": "177Hf", "quadrupole_coupling_size_MHz": 125, "highest_NQR_line_MHz": 26.8}, "Ge": {"Vzz_1e21_V_per_m2": 0.41, "asymmetry": 0.0, "isotope": "73Ge", "quadrupole_coupling_size_MHz": 1.93, "highest_NQR_line_MHz": 0.322}, "Cl": {"Vzz_1e21_V_per_m2": -7.29, "asymmetry": 0.48, "Vzz_axis": "at 90° to its shortest bond (to Hf)", "isotope": "35Cl", "quadrupole_coupling_size_MHz": 14.4, "highest_NQR_line_MHz": 7.48}}}, "structure": {"cell": {"a": 6.539, "c": 11.545}, "sites": [["Hf", "2c", "1/3", "2/3", 0.25], ["Ge", "2a", 0, 0, 0.25], ["Cl", "12i", 0.0299, 0.3551, 0.1279]], "relaxed_in": "r²SCAN+rVV10", "starting_structure": "a guess, made by putting other elements into another crystal's structure, and relaxing or resizing it with learned potentials"}, "ground_state": {"method": "r²SCAN+rVV10", "program": "dft", "energy_above_hull_meV_per_atom": 0, "magnetic_order": "none"}, "notes_on_the_results": {"notes": ["By Löwdin's projections, Cl's p orbital along the axis of Vzz holds 1.87 electrons, and the two across it 1.74 each on average. These counts move charge from anions to cations, so they compare only between sites with like neighbours, and to about 0.03 electron. In our tests an imbalance of under 0.2 electron followed the gradient poorly."]}, "run_times": {"this_property": ["r²SCAN+rVV10 single point with electric field gradients (16 atoms, 144 k-points): 10 s on 16 vCPUs (Intel Xeon).", "r²SCAN+rVV10 single point (16 atoms, 144 k-points): 25 s on 16 vCPUs (Intel Xeon).", "Together these used 9.3 vCPU-minutes."]}}